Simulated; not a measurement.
{"formula": "Cd2SnO4", "space_group": "Pbam", "property": "band gap under pressure", "method": {"name": "r²SCAN, from cells of slightly less and more volume with the shape and atoms relaxed, at 0 K", "program": "dft", "known_error": "In our tests of r²SCAN on nine mostly stiff crystals without moments, the gap's dE/d ln V was on average 1.0 eV from the measured one and its dE/dP 7 meV per GPa, though a soft crystal's error per GPa can be many times that."}, "notes": ["The slopes leave out spin–orbit coupling, which can change them.", "The remaining notes are on the crystal's structure and ground state.", "The gap of an oxide of Zn, Cd, In or tetravalent Sn in r²SCAN is often half the real one."], "structure": {"cell": {"a": 5.586, "b": 9.935, "c": 3.2}, "sites": [["Cd", "4g", 0.06, 0.3233, 0], ["Sn", "2b", 0, 0, 0.5], ["O", "4g", 0.2343, 0.0408, 0], ["O", "4h", 0.1361, 0.8082, 0.5]], "relaxed_in": "r²SCAN", "starting_structure": "a measured one from the Crystallography Open Database"}, "values": {"gap_slope_with_pressure_meV_per_GPa": 24.8, "gap_slope_with_log_volume_eV": -3.81, "least_direct_gap_slope_with_log_volume_eV": -3.99, "hydrostatic_bulk_modulus_GPa": 154}, "ground_state": {"method": "r²SCAN", "program": "dft", "energy_above_hull_meV_per_atom": 0, "band_gap_eV": 1.13, "band_gap_with_spin_orbit_eV": 1.13, "magnetic_order": "none"}, "notes_on_the_results": {"notes": ["With 2% less and more volume (steps of 0.02 in ln V), and the shape and atoms relaxed, the pressure changes by +3.22 and −2.94 GPa, which is a bulk modulus of 154 GPa. Each 1% of volume changes a by 0.22%, b by 0.50% and c by 0.28%.", "The r²SCAN gap changes by +76 meV when squeezed and by −76 meV when stretched, so dE/d ln V is −3.81 eV and dE/dP is 24.8 meV per GPa.", "The least direct gap changes by +79 meV when squeezed and by −80 meV when stretched, so its dE/d ln V is −3.99 eV and its dE/dP is 25.9 meV per GPa."]}, "run_times": {"this_property": ["r²SCAN relaxation in a fixed cell, 6 runs (14 atoms, 216 k-points): from 10 s (1 step) to 17 s (4 steps) on 16 vCPUs (AMD EPYC), summing to 85 s.", "r²SCAN single point with band energies, 2 runs (14 atoms, 60 k-points): 14 s (bands at 44 k-points) and 17 s (bands at 45 k-points) on 4 vCPUs (AMD EPYC).", "r²SCAN single point with band energies (14 atoms, 60 k-points, bands at 86 k-points): 9 s on 16 vCPUs (AMD EPYC).", "Together these used 27 vCPU-minutes."]}}